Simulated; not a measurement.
{"formula": "Sr2Ir3ZnSi4", "space_group": "P-4m2", "property": "Bader charges", "method": {"name": "r²SCAN, with Bader's analysis of the density", "program": "our DFT code", "known_error": "In our tests on over 100 crystals, our DFT code's and VASP's mean charges of an element differed by 0.01 e in the median, and by about 0.3 e at most, in perchlorates, where our DFT code's match a calculation with all the electrons."}, "notes": ["Sites are numbered by element in the order of the structure's list, and are given only where an element's atoms differ by 0.05 e or more.", "A Bader charge is not an oxidation state: in a salt it's usually smaller, and in an alloy it also counts how the atoms share the space.", "Our own script averages the atoms' charges, and gives any maximum of the density on a bond between two like atoms of a non-metal or metalloid to those atoms.", "Electrons between the atoms, as in an electride, count as an atom's unless the density has a maximum there.", "The values leave out spin–orbit coupling."], "values": {"mean_charges_e": {"Sr": 1.37, "Ir": -1.79, "Zn": 0.18, "Si": 0.61}, "charges_of_unlike_sites_e": {"Ir1": -1.41, "Ir2": -1.98, "Si1": 1.08, "Si2": 1.04, "Si3": 0.16}, "mean_basin_volumes_Å3": {"Sr": 16.4, "Ir": 25.3, "Zn": 14.2, "Si": 13.9}}, "structure": {"cell": {"a": 4.194, "c": 10.166}, "sites": [["Sr", "2g", 0, 0.5, 0.2529], ["Ir", "1a", 0, 0, 0], ["Ir", "2g", 0, 0.5, 0.6217], ["Zn", "1b", 0.5, 0.5, 0], ["Si", "1c", 0.5, 0.5, 0.5], ["Si", "1d", 0, 0, 0.5], ["Si", "2g", 0, 0.5, 0.8668]], "relaxed_in": "r²SCAN", "starting_structure": "a calculated one from the Alexandria database"}, "ground_state": {"method": "r²SCAN", "program": "our DFT code", "energy_above_hull_meV_per_atom": 122, "magnetic_order": "none"}, "run_times": {"this_property": ["Our DFT code, r²SCAN single point with Bader charges (10 atoms, 486 k-points): 35 s on 4 vCPUs (AMD EPYC)."]}}